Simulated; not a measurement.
{"formula": "Ba3NiOs2O9", "space_group": "P-3m1", "property": "orbital make-up of the electronic states", "method": {"name": "r²SCAN+U (U = 2.4 eV on Ni), with Löwdin's projections of the states", "program": "our DFT code", "known_error": "In our tests on eleven compounds of Cr to Ni, VASP's U, which acts on other orbitals than our DFT code's, gave the d states 1 to 9 points more of the valence edge, in one made the lowest empty state another band's, and moved the d states' centre up by up to 0.4 eV and the anion's p down by up to 0.6 in the five where those were compared, while another choice of orbitals often changes a share by 10 to 60% of itself."}, "notes": ["Our DFT code projects the states on free atoms' orbitals, made orthogonal by Löwdin's method, and our own script averages over energy, so counts and shares are approximate.", "A shell's centre is the mean energy of the middle 80% of its filled states, over all its element's atoms, and its marks are the means around their 10% and 90% points. Its count includes its share of the bonds, so a formally empty shell has one too.", "What a shell has below the lowest energy that is counted, as in the 2s bands of N, O and F, is left out, so its count can be short.", "Energies are from the valence-band top, and states are counted down to −12 eV, or −17 for Ba 5p. A shell may have gaps between its marks, so its centre is a mean and needn't be a level. Weight in a distant band can pull a mark far out, and the centre too.", "The U lowers the filled states of the shell that it acts on and raises the empty ones, so these figures depend on its size.", "The shares of the highest filled and the lowest empty state are means over any states that are degenerate with them. Those within 0.3 eV can differ, since a flatter band nearby can outweigh that state.", "The rest of the states lies in shells that aren't named, such as most elements' outer s, or in no orbital, as between the atoms. Most metals' empty p shells aren't projected on, so their neighbours' counts and shares take in part of that weight.", "The empty d shell of Ba is projected on for the shares, and not for the counts.", "The d shell of Ba is wide enough to take in part of the neighbours' states, so its weight in the filled states can be too high.", "These states are calculated without spin–orbit coupling, which would split Ba 5p and Os 5d.", "The remaining notes are on the crystal's structure and ground state.", "With spin–orbit coupling a gap in r²SCAN+U is usually too narrow, so it needn't be nearer the real one than the gap without.", "The magnetic orders were compared without spin–orbit coupling, which is strong on Os, and can change which is lowest.", "r²SCAN+U can choose the wrong magnetic order, or give one to a crystal that really has none."], "caution": "The crystal's structure or ground state is in some doubt; see the notes after the results.", "values": {"filled_shells": {"Ba 5p": {"electrons_per_atom": 5.9, "centre_eV": -11.59, "lower_mark_eV": -12.0, "upper_mark_eV": -9.8}, "Ni 3d": {"electrons_per_atom": 8.1, "centre_eV": -4.39, "lower_mark_eV": -6.6, "upper_mark_eV": -2.3}, "Os 5d": {"electrons_per_atom": 5.4, "centre_eV": -4.52, "lower_mark_eV": -7.4, "upper_mark_eV": -0.3}, "O 2p": {"electrons_per_atom": 5.1, "centre_eV": -3.7, "lower_mark_eV": -6.9, "upper_mark_eV": -1.5}}, "shares_within_0.3_eV_of_the_valence_band_top_percent": {"O 2p": 50, "Os 5d": 45, "Ba 5d": 3, "the rest": 2}, "shares_within_0.3_eV_of_the_conduction_band_bottom_percent": {"Os 5d": 62, "O 2p": 30, "Ba 5d": 5, "Ni 3d": 1, "the rest": 3}, "shares_of_the_highest_filled_state_percent": {"O 2p": 51, "Os 5d": 45, "Ba 5d": 2, "the rest": 1}, "shares_of_the_lowest_empty_state_percent": {"Os 5d": 65, "O 2p": 22, "Ba 5d": 9, "Ni 3d": 2, "the rest": 2}}, "structure": {"cell": {"a": 5.695, "c": 6.987}, "sites": [["Ba", "1a", 0, 0, 0], ["Ba", "2d", "1/3", "2/3", 0.3419], ["Ni", "1b", 0, 0, 0.5], ["Os", "2d", "1/3", "2/3", 0.8336], ["O", "3e", 0.5, 0, 0], ["O", "6i", 0.1726, 0.8274, 0.6758]], "relaxed_in": "r²SCAN+U (U = 2.4 eV on Ni)", "starting_structure": "a calculated one, made by putting other elements into a structure from the Materials Project or the Crystallography Open Database and relaxing it with the learned potential PET-OMat"}, "ground_state": {"method": "r²SCAN+U", "program": "our DFT code", "energy_above_hull_meV_per_atom": 0, "magnetic_order": "antiferromagnetic"}, "notes_on_the_results": {"notes": ["The highest energy at which Ba 5p holds most of the states is −11.20 eV, and the next band begins 3.35 eV above that.", "The remaining notes are on the crystal's structure and ground state.", "The ground state's band edges weren't searched for again with spin–orbit coupling, so its gap with that may be too wide.", "The crystal has moments on Os, which has no U, and in our tests on such compounds the gap in r²SCAN+U was typically a third of HSE06's."]}, "run_times": {"this_property": ["Our DFT code, r²SCAN+U single point with density of states, 2 runs (30 atoms, 75 k-points, 484-point k-mesh for the density of states, spin-polarised): 49 to 92 s each on 16 vCPUs.", "Of these, the runs added for the analysis of the shells (methods run: r²SCAN+U) used 25 vCPU-minutes.", "Of these, the runs added for the analysis of the band edges (methods run: r²SCAN+U) used 13 vCPU-minutes.", "A calculation may also rest on runs that weren't added for it."]}}